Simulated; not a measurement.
{"formula": "LaRhIr2Al4", "space_group": "R-3m", "property": "orbital make-up of the electronic states", "method": {"name": "r²SCAN, with Löwdin's projections of the states", "program": "our DFT code", "known_error": "In our tests on 61 crystals, our DFT code and VASP agreed within 0.05 eV on a centre and 1 point on a share nine times in ten, but another choice of orbitals often changes a share by 10 to 60% of itself, and typically moves a centre by 0.1 eV, or by 0.3 for an early metal's d and 0.7 for a metal's p."}, "notes": ["Our DFT code projects the states on free atoms' orbitals, made orthogonal by Löwdin's method, and our own script averages over energy, so counts and shares are approximate.", "A shell's centre is the mean energy of the middle 80% of its filled states, over all its element's atoms, and its marks are the means around their 10% and 90% points. Its count includes its share of the bonds, so a formally empty shell has one too.", "Energies are from the Fermi level, and states are counted down to −12 eV, or −17 for La 5d and Al 3p. A shell may have gaps between its marks, so its centre is a mean and needn't be a level. Weight in a distant band can pull a mark far out, and the centre too.", "Densities of states are of both spins, and are converged to about 5%, except beside narrow peaks and in dips. Those at the Fermi level are averaged over about 0.1 eV, so beside a steep edge they take in its tail.", "The rest of the states lies in shells that aren't named, such as most elements' outer s, or in no orbital, as between the atoms. Most metals' empty p shells aren't projected on, so their neighbours' counts and shares take in part of that weight.", "The d shell of La is wide enough to take in part of the neighbours' states, so its weight in the filled states and at the Fermi level can be too high.", "The f shell of La is empty in the free atom, so its count is mixed in from other states, and its weight in the filled states and at the Fermi level depends much on the projection.", "These states are calculated without spin–orbit coupling, which would split Ir 5d."], "values": {"filled_shells": {"La 5d": {"electrons_per_atom": 2.2, "centre_eV": -1.76, "lower_mark_eV": -5.1, "upper_mark_eV": -0.3}, "La 4f": {"electrons_per_atom": 0.1, "centre_eV": -1.43, "lower_mark_eV": -4.0, "upper_mark_eV": -0.2}, "Rh 4d": {"electrons_per_atom": 8.5, "centre_eV": -3.33, "lower_mark_eV": -6.0, "upper_mark_eV": -1.5}, "Ir 5d": {"electrons_per_atom": 8.2, "centre_eV": -3.02, "lower_mark_eV": -5.3, "upper_mark_eV": -1.3}, "Al 3p": {"electrons_per_atom": 2.1, "centre_eV": -3.82, "lower_mark_eV": -7.8, "upper_mark_eV": -0.8}}, "states_at_the_fermi_level_per_eV_per_atom": 0.35, "mean_states_per_eV_per_atom_in_ranges_from_the_fermi_level": {"−1.5 to 0 eV": 0.5, "−0.3 to 0 eV": 0.36, "0 to 0.3 eV": 0.31, "0 to 1.5 eV": 0.42}, "shares_at_the_fermi_level_percent": {"Al 3p": 30, "La 5d": 27, "Ir 5d": 22, "Rh 4d": 9, "La 4f": 3, "the rest": 9}, "states_at_the_fermi_level_per_eV_per_atom_of_its_element": {"La 5d": 0.74, "La 4f": 0.09, "Rh 4d": 0.25, "Ir 5d": 0.31, "Al 3p": 0.21}}, "structure": {"cell": {"a": 4.208, "c": 27.189}, "sites": [["La", "3a", 0, 0, 0], ["Rh", "3b", 0, 0, 0.5], ["Ir", "6c", 0, 0, 0.2312], ["Al", "6c", 0, 0, 0.1338], ["Al", "6c", 0, 0, 0.4094]], "relaxed_in": "r²SCAN", "starting_structure": "a calculated one from the Alexandria database"}, "ground_state": {"method": "r²SCAN", "program": "our DFT code", "energy_above_hull_meV_per_atom": 50, "magnetic_order": "none"}, "notes_on_the_results": {"notes": ["Within 1.5 eV of the Fermi level the density of states, per eV and atom and averaged over about 0.1 eV, is highest (0.72) at −1.35 eV. Within 1.5 eV of the Fermi level it is lowest (0.25) at +0.25 eV."]}, "run_times": {"this_property": ["Our DFT code, r²SCAN single point with density of states (8 atoms, 10×10×10 k-mesh, 18×18×18 k-mesh for the density of states): 27 s on 16 vCPUs (AMD EPYC)."]}}